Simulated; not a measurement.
{"formula": "Ti2CoRh", "space_group": "P4/mmm", "property": "electric field gradients and quadrupole couplings", "method": {"name": "r²SCAN", "program": "dft", "known_error": "In our tests on 74 crystals, none a known magnet or with a U, 83 quadrupole couplings lay typically 10% from the measured ones, but small ones can be far off, and in four salts with nearly degenerate d orbitals Fe's Mössbauer splittings were mostly 1.6 to 3 times too large."}, "notes": ["The gradients are for atoms at rest. Vzz is the tensor's principal value of largest size. A coupling is the size of eQVzz/h, for the isotope's tabulated quadrupole moment Q (Stone, IAEA, INDC(NDS)-0833, 2021).", "The gradients are those of the magnetic state, whose order, uneven filling of the orbitals or slight distortion can give a site a gradient or an asymmetry that the structure's symmetry forbids. Where it makes a site's atoms differ, the largest is given. An NQR line leaves out the hyperfine field of that order, which would split it.", "The remaining notes are on the crystal's structure and ground state.", "r²SCAN puts the magnetic metals Cr, Fe and Co too low in energy beside many of their compounds, so one that has been made can seem unstable, most of all where that element is among its competing phases.", "r²SCAN can give a metal moments that are too large, or that the real one lacks, and can choose the wrong order."], "caution": "Some of these results are doubtful; see the notes after them.", "values": {"sites": {"Ti": {"Vzz_1e21_V_per_m2": 0.23, "asymmetry": 0.93, "isotope": "49Ti", "quadrupole_coupling_size_MHz": 1.39, "highest_NQR_line_MHz": 0.27}, "Co": {"Vzz_1e21_V_per_m2": -2.07, "asymmetry": 0.0, "Vzz_axis": "along c", "isotope": "59Co", "quadrupole_coupling_size_MHz": 21.1, "highest_NQR_line_MHz": 4.51}, "Rh": {"Vzz_1e21_V_per_m2": 4.87, "asymmetry": 0.0}}}, "structure": {"cell": {"a": 4.31, "c": 3.05}, "sites": [["Ti", "2e", 0, 0.5, 0.5], ["Co", "1a", 0, 0, 0], ["Rh", "1c", 0.5, 0.5, 0]], "relaxed_in": "r²SCAN", "starting_structure": "a calculated one from the Alexandria database"}, "ground_state": {"method": "r²SCAN", "program": "dft", "energy_above_hull_meV_per_atom": 14, "magnetic_order": "ferromagnetic"}, "notes_on_the_results": {"notes": ["By Löwdin's projections, Co's d orbitals hold 7.77 electrons, and dxy + dx²−y² − (dxz + dyz)/2 − dz² is −0.01, with z along the axis of Vzz. These counts move charge from anions to cations, so they compare only between sites with like neighbours, and to about 0.03 electron. A positive imbalance makes Vzz more positive, but uneven p orbitals, which aren't counted, often outweigh it.", "At Ti and Rh, a coarser mesh of k-points may change the gradient by up to a quarter, or by 0.04 × 10²¹ V/m² where it is small.", "Where the asymmetry is near 1, Vzz's sign and axis say little."]}, "run_times": {"this_property": ["r²SCAN single point with electric field gradients, 2 runs (4 atoms, spin-polarised): 67 s (6,800 k-points) and 90 s (17,576 k-points) on 16 vCPUs.", "r²SCAN single point (4 atoms, 3,744 k-points, spin-polarised): 2.1 min on 4 vCPUs (Intel Xeon).", "Together these used 50 vCPU-minutes."]}}